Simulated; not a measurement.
{"formula": "Pr3InO", "space_group": "Pm-3m", "property": "orbital make-up of the electronic states", "method": {"name": "r²SCAN, with Löwdin's projections of the states", "program": "our DFT code", "known_error": "In our tests on 61 crystals, our DFT code and VASP agreed within 0.05 eV on a centre and 1 point on a share nine times in ten, but another choice of orbitals often changes a share by 10 to 60% of itself, and typically moves a centre by 0.1 eV, or by 0.3 for an early metal's d and 0.7 for a metal's p."}, "notes": ["Our DFT code projects the states on free atoms' orbitals, made orthogonal by Löwdin's method, and our own script averages over energy, so counts and shares are approximate.", "A shell's centre is the mean energy of the middle 80% of its filled states, over all its element's atoms, and its marks are the means around their 10% and 90% points. Its count includes its share of the bonds, so a formally empty shell has one too.", "What a shell has below the lowest energy that is counted, as in the 2s bands of N, O and F, is left out, so its count can be short.", "Energies are from the Fermi level, and states are counted down to −12 eV, or −17 for In 5s. A shell may have gaps between its marks, so its centre is a mean and needn't be a level. Weight in a distant band can pull a mark far out, and the centre too.", "Densities of states are of both spins, and are converged to about 5%, except beside narrow peaks and in dips. Those at the Fermi level are averaged over about 0.1 eV, so beside a steep edge they take in its tail.", "The rest of the states lies in shells that aren't named, such as most elements' outer s, or in no orbital, as between the atoms. Most metals' empty p shells aren't projected on, so their neighbours' counts and shares take in part of that weight.", "The d shell of Pr is wide enough to take in part of the neighbours' states, so its weight in the filled states and at the Fermi level can be too high.", "These states are calculated without spin–orbit coupling, which would split In 5p.", "The remaining notes are on the crystal's structure and ground state.", "Pr is calculated as trivalent, with its 4f electrons held in the core, so their moment and levels are left out. Its PAW file is pslibrary's, regenerated with an added f projector that was set by agreement with VASP."], "values": {"filled_shells": {"Pr 5d": {"electrons_per_atom": 2.1, "centre_eV": -1.99, "lower_mark_eV": -5.9, "upper_mark_eV": -0.3}, "In 5s": {"electrons_per_atom": 1.2, "centre_eV": -5.66, "lower_mark_eV": -6.1, "upper_mark_eV": -4.9}, "In 5p": {"electrons_per_atom": 2.3, "centre_eV": -1.7, "lower_mark_eV": -2.5, "upper_mark_eV": -1.0}, "O 2p": {"electrons_per_atom": 4.8, "centre_eV": -5.59, "lower_mark_eV": -6.4, "upper_mark_eV": -4.8}}, "states_at_the_fermi_level_per_eV_per_atom": 0.46, "mean_states_per_eV_per_atom_in_ranges_from_the_fermi_level": {"−1.5 to 0 eV": 0.57, "−0.3 to 0 eV": 0.41, "0 to 0.3 eV": 0.63, "0 to 1.5 eV": 0.96}, "shares_at_the_fermi_level_percent": {"Pr 5d": 92, "O 2p": 2, "In 5p": 2, "the rest": 4}, "states_at_the_fermi_level_per_eV_per_atom_of_its_element": {"Pr 5d": 0.7, "In 5s": 0.001, "In 5p": 0.04, "O 2p": 0.044}}, "structure": {"cell": {"a": 5.02}, "sites": [["Pr", "3c", 0, 0.5, 0.5], ["In", "1a", 0, 0, 0], ["O", "1b", 0.5, 0.5, 0.5]], "relaxed_in": "r²SCAN", "starting_structure": "a measured one from the Crystallography Open Database"}, "ground_state": {"method": "r²SCAN", "program": "our DFT code", "energy_above_hull_meV_per_atom": 0, "magnetic_order_without_4f_moments": "none"}, "notes_on_the_results": {"notes": ["Within 1.5 eV of the Fermi level the density of states, per eV and atom and averaged over about 0.1 eV, is highest (1.51) at +1.00 eV. It stays above half of that from +0.23 to +1.33 eV. Within 1.5 eV of the Fermi level it is lowest (0.38) at −0.35 eV."]}, "run_times": {"this_property": ["Our DFT code, r²SCAN single point with density of states (5 atoms, 7×7×7 k-mesh, 13×13×13 k-mesh for the density of states): 12 s on 4 vCPUs (AMD EPYC)."]}}